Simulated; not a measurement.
{"material": "amorphous Al₄₂Ti₃₀Zr₁₆La₁₂ oxide", "family": "amorphous high-κ oxides", "design": {"base": "Al", "second": "Ti", "second_percent": 30, "third": "Zr", "third_percent": 16, "fourth": "La", "fourth_percent": 12, "nitrogen": 0}, "nominal_atomic_percent": {"Al": 15.38, "La": 4.4, "O": 63.37, "Ti": 10.99, "Zr": 5.86}, "method": "One cell of this glass, which learned potentials quenched from the melt and DFT then relaxed. One cell's values scatter about the glass's. Springs kept the hot anions from pairing. So fast a quench leaves more disorder than a real glass has, and the composition may really crystallise or unmix. VASP then calculated the cells in r²SCAN+rVV10 at one k-point, without spin. A cell counts as relaxed if no force is over 0.15 eV/Å. A learned potential proposes how the ions follow a strain or a field, and directions in which it slides are pinned. That can leave one cell's modulus a fifth too high. The moduli are Voigt's averages, an upper bound. Neighbours are counted within 1.32 times the cation's usual distance to its three nearest anions, and their means are over the cations. The mean bond length averages each kind of bond's median. The formation energy is from the elements' crystals and molecules, whose runs had their own cutoff and k-meshes, with no correction. The electrons' responses are plain r²SCAN's. The spectrum is of independent electrons on a finer mesh, with the empty bands raised by HSE06's shift. Tauc's line is fitted where α is 30,000 to 200,000 per cm, and no gap is given where it ends well below the cells' lowest transitions. The index is at 633 nm, from ε∞ in a finite field, with that spectrum's dispersion.", "check_against_measurements": {"summary": "Against measurements on dense films and bulk glasses of oxides and oxynitrides, this method's mean error, and its root-mean-square error in a change, were: density 1% low and 5% (45 cases); Young's modulus 18% low and 21% (29 cases); index 1% high and 3% (34 cases); dielectric constant κ 3% low and 37% (76 cases); Tauc gap 13% low and 23% (31 cases, and 1 with no value). Over amorphous materials of all sorts, they were 1% high and 2% for 50 bond lengths, and 1% high and 13% for 53 coordination numbers. No formation energy or thermal conductivity was compared.", "properties": {"density": {"bar": "met", "least_change_taken_as_resolved": "12%"}, "Young's modulus": {"bar": "missed, with an error in a change of 21% (23% among films), against a bar of 11% and 64% for predicting no change", "least_change_taken_as_resolved": "26%"}, "refractive index": {"bar": "missed, with an error in a change of 4.1% among films, against a bar of 3.5% and 19% for predicting no change", "least_change_taken_as_resolved": "7%"}, "dielectric constant κ": {"bar": "missed, with an error in a change of 37% (45% among films), against a bar of 15% and 90% for predicting no change", "least_change_taken_as_resolved": "57%"}, "Tauc gap": {"bar": "missed, with an error in a change of 23%, against a bar of 9% and 39% for predicting no change", "least_change_taken_as_resolved": "26%"}, "mean bond length": {"bar": "missed, with an error in a change of 2.7% among films, against a bar of 2% and 22% for predicting no change", "least_change_taken_as_resolved": "4%"}, "mean coordination number": {"bar": "missed, with an error in a change of 13% (15% among films), against a bar of 10% and 69% for predicting no change", "least_change_taken_as_resolved": "17%"}}}, "atoms_in_the_cell": {"Al": 16, "La": 4, "O": 64, "Ti": 11, "Zr": 6}, "density_g_per_cm3": 4.393, "youngs_modulus_gpa": 126.006, "mean_coordination": 5.703, "mean_bond_length_angstrom": 2.04, "formation_energy_ev_per_atom": -3.404, "bulk_modulus_gpa": 121.795, "shear_modulus_gpa": 47.457, "failures": [], "structure_from_the_learned_potential": {"cubic_cell_side_angstrom": 10.525, "positions_angstrom": {"Al": [[3.21, 5.031, 4.373], [10.432, 1.499, 1.593], [9.1, 5.333, 7.912], [8.903, 5.347, 2.21], [10.436, 7.671, 7.089], [4.981, 5.195, 10.233], [10.504, 9.116, 1.061], [2.549, 3.481, 0.954], [4.81, 8.597, 1.018], [7.982, 6.436, 10.465], [5.317, 2.912, 7.924], [2.599, 3.044, 6.937], [4.8, 3.385, 3.148], [3.986, 8.25, 8.894], [6.594, 6.706, 2.329], [10.465, 10.197, 8.755]], "La": [[4.762, 7.659, 4.694], [1.446, 6.399, 10.2], [7.608, 3.256, 10.317], [0.267, 10.206, 5.127]], "O": [[6.797, 1.033, 2.59], [2.818, 4.438, 7.978], [9.215, 5.193, 0.405], [9.459, 1.068, 3.04], [9.697, 2.12, 0.117], [3.06, 3.824, 2.784], [3.354, 9.989, 8.699], [6.218, 1.07, 10.435], [8.825, 5.059, 6.178], [1.094, 0.958, 9.231], [4.955, 4.986, 4.023], [9.389, 1.231, 6.495], [7.449, 5.568, 3.553], [4.949, 7.346, 2.27], [3.844, 1.934, 7.55], [6.405, 5.71, 0.671], [1.043, 2.819, 1.961], [7.566, 0.256, 4.796], [8.21, 7.052, 1.658], [2.257, 6.186, 3.452], [0.611, 9.043, 9.94], [3.304, 1.845, 0.504], [4.272, 1.582, 3.258], [5.457, 3.709, 9.451], [0.615, 7.613, 1.662], [0.314, 7.458, 5.382], [7.047, 8.05, 3.82], [10.485, 6.353, 8.237], [8.816, 0.289, 8.832], [7.634, 5.711, 8.759], [6.941, 9.674, 7.855], [1.324, 3.769, 10.109], [8.92, 9.849, 1.017], [9.397, 3.609, 8.295], [1.747, 1.047, 3.906], [3.372, 5.02, 0.393], [0.33, 9.347, 7.302], [9.987, 5.963, 3.472], [8.646, 7.757, 6.751], [2.904, 10.36, 5.774], [0.917, 2.688, 7.23], [6.129, 2.806, 4.224], [2.749, 3.513, 5.225], [5.498, 3.153, 1.54], [4.992, 6.405, 8.821], [5.518, 8.688, 9.794], [0.966, 0.048, 1.459], [8.055, 7.972, 9.561], [5.32, 4.228, 6.752], [3.334, 6.15, 5.761], [8.446, 3.54, 2.3], [9.542, 8.755, 3.711], [8.186, 2.986, 5.18], [4.858, 9.848, 4.038], [4.769, 8.48, 7.138], [6.95, 2.139, 7.889], [0.167, 3.224, 4.713], [3.206, 8.289, 0.092], [3.912, 10.159, 1.574], [5.635, 0.726, 6.261], [2.135, 8.929, 3.66], [2.624, 7.173, 8.279], [6.477, 9.273, 1.415], [6.558, 6.574, 5.986]], "Ti": [[0.303, 2.678, 9.213], [0.889, 7.25, 3.495], [9.751, 3.07, 6.279], [4.058, 10.489, 7.034], [8.065, 2.253, 3.464], [3.672, 5.864, 7.503], [3.168, 10.377, 3.416], [5.069, 1.418, 1.255], [5.806, 0.875, 4.447], [1.629, 2.809, 3.751], [7.642, 0.673, 7.105]], "Zr": [[6.705, 4.538, 5.362], [8.626, 7.038, 4.781], [7.88, 9.687, 2.836], [7.337, 9.81, 10.057], [6.757, 7.589, 7.842], [2.452, 10.387, 10.479]]}}, "structure_relaxed_by_dft": {"cubic_cell_side_angstrom": 10.526, "positions_angstrom": {"Al": [[3.209, 5.022, 4.373], [10.438, 1.503, 1.608], [9.099, 5.328, 7.925], [8.896, 5.347, 2.215], [10.448, 7.669, 7.095], [4.98, 5.198, 10.232], [10.509, 9.123, 1.077], [2.55, 3.481, 0.948], [4.818, 8.598, 1.005], [7.988, 6.444, 10.471], [5.323, 2.916, 7.92], [2.59, 3.042, 6.939], [4.81, 3.387, 3.147], [3.988, 8.252, 8.883], [6.59, 6.714, 2.332], [10.458, 10.2, 8.762]], "La": [[4.751, 7.665, 4.696], [1.444, 6.409, 10.208], [7.619, 3.267, 10.309], [0.289, 10.215, 5.141]], "O": [[6.802, 1.017, 2.604], [2.82, 4.438, 7.975], [9.228, 5.204, 0.409], [9.462, 1.074, 3.049], [9.71, 2.111, 0.126], [3.073, 3.815, 2.783], [3.371, 10.001, 8.703], [6.241, 1.082, 10.435], [8.825, 5.052, 6.191], [1.097, 0.958, 9.226], [4.958, 4.982, 4.028], [9.384, 1.23, 6.492], [7.447, 5.569, 3.558], [4.946, 7.355, 2.266], [3.849, 1.947, 7.547], [6.403, 5.718, 0.67], [1.05, 2.824, 1.962], [7.561, 0.245, 4.814], [8.207, 7.058, 1.664], [2.236, 6.159, 3.462], [0.612, 9.053, 9.951], [3.303, 1.847, 0.495], [4.288, 1.58, 3.231], [5.452, 3.71, 9.45], [0.615, 7.619, 1.668], [0.326, 7.461, 5.389], [7.045, 8.048, 3.82], [10.486, 6.346, 8.239], [8.814, 0.284, 8.833], [7.632, 5.708, 8.771], [6.94, 9.664, 7.838], [1.318, 3.773, 10.112], [8.928, 9.855, 1.026], [9.387, 3.603, 8.303], [1.765, 1.05, 3.887], [3.373, 5.017, 0.389], [0.321, 9.349, 7.311], [9.979, 5.967, 3.481], [8.66, 7.741, 6.759], [2.846, 10.373, 5.825], [0.911, 2.691, 7.233], [6.116, 2.798, 4.245], [2.754, 3.502, 5.224], [5.521, 3.15, 1.545], [4.99, 6.416, 8.832], [5.518, 8.7, 9.787], [0.979, 0.054, 1.473], [8.062, 7.971, 9.563], [5.327, 4.239, 6.76], [3.337, 6.141, 5.76], [8.437, 3.54, 2.287], [9.562, 8.76, 3.709], [8.188, 2.988, 5.165], [4.815, 9.858, 4.037], [4.763, 8.478, 7.138], [6.943, 2.132, 7.871], [0.168, 3.203, 4.719], [3.208, 8.296, 0.082], [3.926, 10.163, 1.545], [5.624, 0.706, 6.242], [2.149, 8.923, 3.648], [2.622, 7.183, 8.277], [6.478, 9.278, 1.414], [6.554, 6.578, 5.988]], "Ti": [[0.299, 2.677, 9.218], [0.883, 7.249, 3.502], [9.74, 3.063, 6.288], [4.047, 10.496, 7.034], [8.065, 2.252, 3.459], [3.672, 5.867, 7.502], [3.158, 10.375, 3.352], [5.07, 1.426, 1.236], [5.798, 0.877, 4.434], [1.628, 2.816, 3.751], [7.626, 0.656, 7.081]], "Zr": [[6.707, 4.543, 5.361], [8.633, 7.038, 4.791], [7.883, 9.674, 2.844], [7.343, 9.811, 10.056], [6.755, 7.579, 7.846], [2.447, 10.384, 10.465]]}}, "run_times": ["melt and quench on the learned potential PET-MAD-S 1.6 (with VASP's single points, to correct its pressure), 6 runs (101 atoms): 3,933 to 9,140 s each on 4 vCPUs (AMD EPYC, Intel Xeon).", "r²SCAN+rVV10 relaxation in VASP, 6 runs (101 atoms): 418 to 1,903 s each on 16 vCPUs (AMD EPYC).", "r²SCAN response to a field in VASP, 4 runs (101 atoms): 1,304 to 2,417 s each on 16 vCPUs (AMD EPYC, Intel Xeon).", "r²SCAN+rVV10 force constants in VASP, 4 runs (101 atoms): 579 to 918 s each on 16 vCPUs (AMD EPYC, Intel Xeon).", "r²SCAN+rVV10 elastic constants in VASP, 6 runs (101 atoms): 1,192 to 2,302 s each on 16 vCPUs (AMD EPYC, Intel Xeon).", "HSE06 levels in VASP, 4 runs (101 atoms): 218 to 515 s each on 16 vCPUs (AMD EPYC, Intel Xeon).", "r²SCAN optical spectrum in VASP, 4 runs (101 atoms): 764 to 1,178 s each on 16 vCPUs (AMD EPYC, Intel Xeon)."]}